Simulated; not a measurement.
{"material": "NiB on 4H-SiC(000-1)", "family": "contacts to silicon carbide", "design": {"semiconductor": "4H-SiC", "face": "(000-1)", "contact": "NiB"}, "name": "NiB on 4H-SiC(000-1)", "semiconductor": "4H-SiC", "semiconductor_face": "(000-1)", "contact": "NiB", "contact_structure": "relaxed from COD 9008947", "contact_space_group": "Cmcm", "spin": "none, so any magnetic order is left out", "terminating_element": null, "segregated_element": null, "method": "Periodic cells of alternating semiconductor and contact, each with two interfaces and its own orientation of the contact, which takes the strain. The learned potential PET-MAD chose each cell's endings and arrangement. Our DFT code then relaxed all but the semiconductor's middle in r²SCAN (PAW, 480 eV). A barrier joins r²SCAN's Fermi level to the bulk's HSE06 band edges through the electrostatic potential in that middle, with spin–orbit coupling in the valence edge. It is the named face's, and the interface energy is the mean of that face's and the opposite one's. The interface energy is against the bulk semiconductor and the strained contact, whose strain energy is the learned potential's, at the chemical potentials given, which are in the middle of any range that is left free, and against the pure element for any added atoms. That with no reservoir has each cell at the potentials that favour it least, of those that the two crystals allow. A relaxation has settled once its forces are under 0.12 eV/Å and the next step promises under 0.03 eV, or once they are under 0.35 eV/Å and two steps have gained under 0.03 eV.", "check_against_measurements": {"summary": "This method failed its comparison with measurements on such contacts. Against 8 published barriers of cleanly laid or reacted contacts on bare 6H-SiC, it was 0.39 eV off (root mean square), and 0.18 eV too high on average. Seven more, on oxygen-covered 3C-SiC, were 0.71 eV too low. Over all 15, the difference between two contacts was 0.51 eV off, which is worse than the 0.41 eV of predicting none, and had the right sign in only 12 of 23 pairs that differ by 0.2 eV or more. Most compounds, and interface energies, are unchecked. The calculated gaps are 0.11 to 0.14 eV under the measured ones in Hara's thesis (Kyoto University). So these values are this method's, and aren't known to be a real contact's.", "properties": {}}, "notes": ["on this polar face the barrier is rough, as the potential's slope in the semiconductor's middle is followed in a straight line to the face", "every interface is clean and at 0 K; the search lets the outer 3 to 4 Å of each crystal mix, which for a reactive metal can take up most or all of the contact, as that may be only 11 Å thick", "the search is short and can miss the lowest arrangement, and the barriers have no image lowering or band bending", "the k-mesh is shifted to leave out the zone's centre, so states at a band's very edge aren't sampled; a negative barrier means that the Fermi level lies in the band, and its size is rough", "VASP supplied the band edges' small steps from the k-mesh to the true extrema, and the spin–orbit shift", "the search could add or remove outer atoms, so the element that meets the contact needn't be the one that usually ends this face"], "electron_barrier_eV": 1.21, "hole_barrier_eV": 1.92, "hse06_band_gap_eV": 3.14, "interface_energy_J_per_m2": 1.45, "interface_energy_with_no_reservoir_J_per_m2": 1.97, "values_are": "means over the cells", "cells_without_a_result": 0, "barrier_standard_error_eV": 0.33, "barrier_standard_error_is": "from these cells' scatter", "chemical_potentials_against_the_elements_eV": {"Si": -0.36, "C": -0.36, "Ni": -0.25, "B": -0.25}, "cells": [{"contact_face": "(021)", "contact_strains_percent": [0.2, -4.7], "area_angstrom2": 65.5, "formula": "C64B49Ni60Si72", "electron_barrier_eV": 0.62, "hole_barrier_eV": 2.51, "interface_energy_J_per_m2": 1.35, "rough_electron_barrier_at_the_opposite_face_eV": 1.98, "k_mesh": [4, 4, 1], "largest_force_eV_per_angstrom": 0.082, "relaxation_settled": true, "thickest_mixed_layer_angstrom": 0.0, "contact_atoms": 109, "contact_atoms_over_3.6_angstrom_from_the_semiconductors": 73, "structure_from_the_learned_potential": {"lattice_angstrom": [[-3.076, 5.327, 0.0], [-7.689, -7.991, 0.0], [1.472, 4.039, 35.578]], "species": ["Ni", "Ni", "Ni", "Ni", "Ni", "Ni", "Ni", "Ni", "Ni", "Ni", "B", "B", "B", "B", "B", "B", "B", "B", "B", "B", "Ni", "Ni", "Ni", "Ni", "Ni", "Ni", "Ni", "Ni", "Ni", "Ni", "Si", "Si", "Si", "Si", "Si", "Si", "Si", "Si", "C", "C", "C", "C", "C", "C", "C", "C", "Si", "Si", "Si", "Si", "Si", "Si", "Si", "Si", "C", "C", "C", "C", "C", "C", "C", "C", "Si", "Si", "Si", "Si", "Si", "Si", "Si", "Si", "C", "C", "C", "C", "C", "C", "C", "C", "Si", "Si", "Si", "Si", "Si", "Si", "Si", "Si", "C", "C", "C", "C", "C", "C", "C", "C", "Si", "Si", "Si", "Si", "Si", "Si", "Si", "Si", "C", "C", "C", "C", "C", "C", "C", "C", "Si", "Si", "Si", "Si", "Si", "Si", "Si", "Si", "C", "C", "C", "C", "C", "C", "C", "C", "Si", "Si", "Si", "Si", "Si", "Si", "Si", "Si", "C", "C", "C", "C", "C", "C", "C", "C", "Si", "Si", "Si", "Si", "Si", "Si", "Si", "Si", "C", "C", "C", "C", "C", "C", "C", "C", "Si", "Si", "Si", "Si", "Si", "Si", "Si", "Si", "Ni", "Ni", "Ni", "Ni", "Ni", "Ni", "Ni", "Ni", "Ni", "Ni", "B", "B", "B", "B", "B", "B", "B", "B", "B", "Ni", "Ni", "Ni", "Ni", "Ni", "Ni", "Ni", "Ni", "Ni", "Ni", "B", "B", "B", "B", "B", "B", "B", "B", "B", "B", "Ni", "Ni", "Ni", "Ni", "Ni", "Ni", "Ni", "Ni", "Ni", "Ni", "B", "B", "B", "B", "B", "B", "B", "B", "B", "B", "Ni", "Ni", "Ni", "Ni", "Ni", "Ni", "Ni", "Ni", "Ni", "Ni", "B", "B", "B", "B", "B", "B", "B", "B", "B", "B"], "cartesian_positions_angstrom": [[-9.04, -5.562, -15.003], [-8.132, -2.892, -15.001], [-7.21, -0.213, -14.974], [-2.273, -0.218, -14.965], [-3.199, -2.868, -14.956], [-6.606, -6.291, -14.814], [-5.682, -3.612, -14.805], [-4.752, -0.937, -14.79], [-2.914, 4.353, -14.789], [-3.822, 1.727, -14.782], [-6.494, -1.907, -13.967], [-7.441, -4.579, -13.967], [-5.553, 0.773, -13.934], [-0.66, 0.754, -13.926], [-4.636, 3.444, -13.885], [-8.16, -1.402, -13.348], [-2.307, 1.302, -13.332], [-4.16, -4.073, -13.324], [-9.092, -4.061, -13.335], [-3.223, -1.386, -13.308], [-5.851, -5.052, -12.742], [-4.862, -2.384, -12.725], [-9.864, -2.363, -12.703], [-3.903, 0.308, -12.677], [-6.465, -0.418, -12.606], [-7.435, -3.07, -12.61], [-3.056, 2.976, -12.592], [-5.545, 2.239, -12.55], [-8.37, -5.724, -12.55], [-1.563, -0.383, -12.486], [-0.017, 0.002, -10.476], [-6.153, -5.303, -10.46], [-4.616, -2.647, -10.434], [-4.612, 2.656, -10.43], [-3.078, -0.008, -10.424], [-9.221, -5.337, -10.393], [-6.15, 0.001, -10.381], [-7.675, -2.664, -10.376], [-9.23, -1.761, -9.808], [-3.071, 3.557, -9.79], [-4.616, -4.42, -9.773], [-1.544, 0.882, -9.768], [-3.073, -1.773, -9.771], [-4.608, 0.89, -9.757], [-7.692, -4.441, -9.749], [-6.148, -1.77, -9.73], [-9.231, -1.768, -7.894], [-3.074, 3.556, -7.882], [-3.077, -1.775, -7.879], [-4.617, -4.432, -7.88], [-1.538, 0.886, -7.875], [-4.609, 0.89, -7.867], [-7.687, -4.438, -7.864], [-6.148, -1.772, -7.854], [-9.229, -3.544, -7.26], [-1.537, -0.889, -7.254], [-3.072, 1.781, -7.254], [-7.691, -6.216, -7.253], [-7.695, -0.882, -7.255], [-6.152, 1.778, -7.251], [-4.609, -0.884, -7.241], [-6.152, -3.55, -7.24], [-7.689, -6.215, -5.357], [-6.151, -3.55, -5.351], [-4.612, -0.885, -5.351], [-9.228, -3.547, -5.36], [-7.693, -0.884, -5.358], [-6.152, 1.778, -5.356], [-1.537, -0.887, -5.357], [-3.074, 1.779, -5.356], [-9.228, -1.774, -4.72], [-4.613, -4.438, -4.718], [-3.074, -1.775, -4.719], [-7.692, -4.438, -4.722], [-6.153, -1.773, -4.72], [-4.613, 0.891, -4.72], [-3.075, 3.554, -4.722], [-1.538, 0.889, -4.722], [-9.227, -1.776, -2.832], [-4.614, -4.44, -2.832], [-3.076, -1.776, -2.832], [-7.69, -4.44, -2.832], [-6.152, -1.776, -2.832], [-4.614, 0.888, -2.832], [-3.076, 3.552, -2.832], [-1.538, 0.888, -2.832], [-7.69, -2.664, -2.209], [-6.152, 0.0, -2.209], [-4.614, 2.664, -2.209], [-6.152, -5.327, -2.209], [-4.614, -2.664, -2.209], [-3.076, 0.0, -2.209], [-1.538, 2.664, -2.209], [0.0, 0.0, -2.209], [-7.69, -2.664, -0.315], [-6.152, 0.0, -0.315], [-4.614, 2.664, -0.315], [-6.152, -5.327, -0.315], [-4.614, -2.664, -0.315], [-3.076, 0.0, -0.315], [-1.538, 2.664, -0.315], [0.0, 0.0, -0.315], [-9.227, -1.776, 0.315], [-4.614, -4.44, 0.315], [-3.076, -1.776, 0.315], [-7.69, -4.44, 0.315], [-6.152, -1.776, 0.315], [-4.614, 0.888, 0.315], [-3.076, 3.552, 0.315], [-1.538, 0.888, 0.315], [-9.227, -1.776, 2.203], [-4.614, -4.44, 2.203], [-3.076, -1.776, 2.203], [-7.69, -4.44, 2.203], [-6.152, -1.776, 2.203], [-4.614, 0.888, 2.203], [-3.076, 3.552, 2.203], [-1.538, 0.888, 2.203], [-7.69, -6.215, 2.826], [-6.152, -3.552, 2.826], [-4.614, -0.888, 2.826], [-9.227, -3.552, 2.826], [-7.69, -0.888, 2.826], [-6.152, 1.776, 2.826], [-1.538, -0.888, 2.826], [-3.076, 1.776, 2.826], [-7.698, -6.208, 4.713], [-6.153, -3.562, 4.716], [-4.613, -0.896, 4.713], [-9.236, -3.544, 4.714], [-7.684, -0.89, 4.705], [-6.141, 1.772, 4.718], [-1.534, -0.881, 4.716], [-3.08, 1.776, 4.722], [-9.227, -1.759, 5.342], [-4.602, -4.448, 5.349], [-3.068, -1.772, 5.341], [-7.706, -4.435, 5.362], [-6.154, -1.79, 5.351], [-4.609, 0.869, 5.379], [-3.076, 3.554, 5.371], [-1.543, 0.897, 5.366], [-9.228, -1.738, 7.209], [-3.057, -1.78, 7.208], [-4.59, -4.449, 7.221], [-6.157, -1.82, 7.227], [-7.734, -4.422, 7.241], [-1.546, 0.901, 7.248], [-3.079, 3.547, 7.258], [-4.592, 0.843, 7.273], [-7.686, -7.962, 7.824], [-4.593, -2.677, 7.817], [-4.612, 2.634, 7.838], [-6.162, -5.269, 7.84], [-7.722, -2.649, 7.874], [-6.152, -0.061, 7.89], [-3.033, -0.026, 7.933], [-1.561, 2.663, 7.942], [-10.503, -2.499, 9.651], [-6.22, -4.915, 9.665], [-4.975, 2.502, 9.671], [-4.25, -2.68, 9.669], [-6.148, -0.401, 9.747], [-8.029, -2.643, 9.77], [-2.83, -0.05, 9.859], [-1.67, 2.623, 9.878], [-4.481, -0.936, 11.163], [-3.488, 1.781, 11.162], [-7.77, -4.401, 11.206], [-1.115, 0.851, 11.231], [-6.282, -6.461, 11.229], [-5.34, -3.62, 11.32], [-2.538, 4.132, 11.374], [-6.021, 1.058, 11.412], [-6.964, -1.692, 11.475], [-2.043, -1.6, 11.537], [-7.723, 0.006, 12.188], [-2.824, 0.113, 12.206], [-3.767, -2.605, 12.237], [-8.668, -2.84, 12.234], [-4.464, 0.578, 12.711], [-6.308, -4.899, 12.704], [-10.315, -2.236, 12.712], [-3.572, 3.156, 12.767], [-5.391, -2.141, 12.777], [-7.16, -3.201, 13.52], [-8.029, -5.811, 13.504], [-6.218, -0.422, 13.55], [-1.308, -0.379, 13.556], [-5.346, 2.24, 13.571], [-3.772, -1.127, 13.731], [-8.659, -1.24, 13.701], [-2.889, 1.521, 13.749], [-4.727, -3.862, 13.778], [-9.67, -3.886, 13.798], [-5.554, -2.13, 14.559], [-4.626, 0.559, 14.551], [-6.475, -4.864, 14.541], [-3.714, 3.212, 14.563], [-7.378, -7.45, 14.544], [-7.166, -1.653, 15.082], [-6.257, 1.036, 15.101], [-8.104, -4.334, 15.073], [-2.251, -1.602, 15.098], [-1.326, 1.07, 15.072], [-4.015, -2.567, 15.89], [-3.094, 0.104, 15.899], [-8.02, 0.052, 15.885], [-2.178, 2.75, 15.904], [-8.923, -2.586, 15.883], [-7.415, -5.992, 16.112], [-6.488, -3.34, 16.083], [-0.639, -0.626, 16.097], [-5.568, -0.644, 16.103], [-4.652, 2.028, 16.11], [-7.329, -1.618, 16.902], [-6.418, 1.066, 16.904], [-8.255, -4.268, 16.901], [-2.413, -1.58, 16.91], [-1.491, 1.073, 16.908], [-8.949, -1.108, 17.444], [-4.957, -3.766, 17.435], [-9.871, -3.753, 17.447], [-4.034, -1.087, 17.441], [-3.109, 1.578, 17.449], [-5.801, -2.055, 18.241], [-4.878, 0.626, 18.249], [-6.72, -4.718, 18.245], [-3.95, 3.298, 18.251], [-7.645, -7.369, 18.258], [-1.502, 2.554, 18.467], [-8.271, -2.789, 18.453], [-2.427, -0.103, 18.467], [-7.348, -0.121, 18.444], [-3.351, -2.771, 18.452], [-9.114, -1.069, 19.257], [-5.117, -3.737, 19.25], [-10.033, -3.72, 19.266], [-4.192, -1.061, 19.251], [-3.265, 1.612, 19.261], [-7.666, -5.88, 19.817], [-6.742, -3.242, 19.801], [-0.894, -0.539, 19.807], [-5.819, -0.563, 19.783], [-4.894, 2.12, 19.787]]}, "structure_relaxed_in_r2scan": {"lattice_angstrom": [[-3.076, 5.327, 0.0], [-7.689, -7.991, 0.0], [1.472, 4.034, 35.57]], "species": ["Ni", "Ni", "Ni", "Ni", "Ni", "Ni", "Ni", "Ni", "Ni", "Ni", "B", "B", "B", "B", "B", "B", "B", "B", "B", "B", "Ni", "Ni", "Ni", "Ni", "Ni", "Ni", "Ni", "Ni", "Ni", "Ni", "Si", "Si", "Si", "Si", "Si", "Si", "Si", "Si", "C", "C", "C", "C", "C", "C", "C", "C", "Si", "Si", "Si", "Si", "Si", "Si", "Si", "Si", "C", "C", "C", "C", "C", "C", "C", "C", "Si", "Si", "Si", "Si", "Si", "Si", "Si", "Si", "C", "C", "C", "C", "C", "C", "C", "C", "Si", "Si", "Si", "Si", "Si", "Si", "Si", "Si", "C", "C", "C", "C", "C", "C", "C", "C", "Si", "Si", "Si", "Si", "Si", "Si", "Si", "Si", "C", "C", "C", "C", "C", "C", "C", "C", "Si", "Si", "Si", "Si", "Si", "Si", "Si", "Si", "C", "C", "C", "C", "C", "C", "C", "C", "Si", "Si", "Si", "Si", "Si", "Si", "Si", "Si", "C", "C", "C", "C", "C", "C", "C", "C", "Si", "Si", "Si", "Si", "Si", "Si", "Si", "Si", "C", "C", "C", "C", "C", "C", "C", "C", "Si", "Si", "Si", "Si", "Si", "Si", "Si", "Si", "Ni", "Ni", "Ni", "Ni", "Ni", "Ni", "Ni", "Ni", "Ni", "Ni", "B", "B", "B", "B", "B", "B", "B", "B", "B", "Ni", "Ni", "Ni", "Ni", "Ni", "Ni", "Ni", "Ni", "Ni", "Ni", "B", "B", "B", "B", "B", "B", "B", "B", "B", "B", "Ni", "Ni", "Ni", "Ni", "Ni", "Ni", "Ni", "Ni", "Ni", "Ni", "B", "B", "B", "B", "B", "B", "B", "B", "B", "B", "Ni", "Ni", "Ni", "Ni", "Ni", "Ni", "Ni", "Ni", "Ni", "Ni", "B", "B", "B", "B", "B", "B", "B", "B", "B", "B"], "cartesian_positions_angstrom": [[-9.05, -5.583, -14.974], [-8.131, -2.907, -14.987], [-7.212, -0.238, -14.963], [-2.275, -0.245, -14.942], [-3.209, -2.907, -14.928], [-6.606, -6.324, -14.816], [-5.68, -3.645, -14.812], [-4.745, -0.963, -14.786], [-2.905, 4.335, -14.792], [-3.83, 1.685, -14.774], [-6.481, -1.936, -13.958], [-7.429, -4.603, -13.952], [-5.553, 0.731, -13.914], [-0.654, 0.729, -13.912], [-4.63, 3.407, -13.888], [-8.159, -1.431, -13.322], [-2.307, 1.269, -13.29], [-4.166, -4.1, -13.291], [-9.074, -4.068, -13.305], [-3.231, -1.41, -13.284], [-5.85, -5.072, -12.744], [-4.858, -2.403, -12.732], [-9.873, -2.384, -12.69], [-3.919, 0.277, -12.67], [-6.488, -0.451, -12.587], [-7.429, -3.088, -12.595], [-3.047, 2.96, -12.644], [-5.554, 2.213, -12.538], [-8.376, -5.745, -12.54], [-1.587, -0.433, -12.494], [-0.012, 0.02, -10.465], [-6.146, -5.288, -10.464], [-4.601, -2.639, -10.452], [-4.62, 2.67, -10.423], [-3.072, -0.001, -10.437], [-9.225, -5.331, -10.413], [-6.156, 0.018, -10.386], [-7.69, -2.65, -10.395], [-9.229, -1.742, -9.794], [-3.072, 3.569, -9.787], [-4.612, -4.404, -9.765], [-1.545, 0.894, -9.758], [-3.074, -1.758, -9.754], [-4.606, 0.897, -9.756], [-7.693, -4.429, -9.756], [-6.146, -1.764, -9.751], [-9.231, -1.758, -7.896], [-3.075, 3.563, -7.886], [-3.076, -1.766, -7.879], [-4.616, -4.421, -7.886], [-1.539, 0.892, -7.878], [-4.61, 0.896, -7.871], [-7.691, -4.432, -7.875], [-6.15, -1.766, -7.871], [-9.231, -3.538, -7.253], [-1.537, -0.883, -7.242], [-3.075, 1.787, -7.246], [-7.693, -6.21, -7.245], [-7.694, -0.876, -7.25], [-6.152, 1.784, -7.242], [-4.614, -0.88, -7.238], [-6.156, -3.544, -7.239], [-7.691, -6.212, -5.357], [-6.153, -3.548, -5.355], [-4.614, -0.883, -5.353], [-9.23, -3.545, -5.361], [-7.693, -0.882, -5.36], [-6.153, 1.78, -5.355], [-1.538, -0.885, -5.355], [-3.076, 1.782, -5.356], [-9.228, -1.771, -4.716], [-4.614, -4.435, -4.714], [-3.076, -1.772, -4.713], [-7.692, -4.435, -4.716], [-6.153, -1.771, -4.715], [-4.613, 0.893, -4.714], [-3.074, 3.556, -4.715], [-1.538, 0.892, -4.715], [-9.227, -1.776, -2.832], [-4.614, -4.44, -2.832], [-3.076, -1.776, -2.832], [-7.69, -4.44, -2.832], [-6.152, -1.776, -2.832], [-4.614, 0.888, -2.832], [-3.076, 3.552, -2.832], [-1.538, 0.888, -2.832], [-7.69, -2.664, -2.209], [-6.152, 0.0, -2.209], [-4.614, 2.664, -2.209], [-6.152, -5.327, -2.209], [-4.614, -2.664, -2.209], [-3.076, 0.0, -2.209], [-1.538, 2.664, -2.209], [0.0, 0.0, -2.209], [-7.69, -2.664, -0.315], [-6.152, 0.0, -0.315], [-4.614, 2.664, -0.315], [-6.152, -5.327, -0.315], [-4.614, -2.664, -0.315], [-3.076, 0.0, -0.315], [-1.538, 2.664, -0.315], [0.0, 0.0, -0.315], [-9.227, -1.776, 0.315], [-4.614, -4.44, 0.315], [-3.076, -1.776, 0.315], [-7.69, -4.44, 0.315], [-6.152, -1.776, 0.315], [-4.614, 0.888, 0.315], [-3.076, 3.552, 0.315], [-1.538, 0.888, 0.315], [-9.227, -1.776, 2.203], [-4.614, -4.44, 2.203], [-3.076, -1.776, 2.203], [-7.69, -4.44, 2.203], [-6.152, -1.776, 2.203], [-4.614, 0.888, 2.203], [-3.076, 3.552, 2.203], [-1.538, 0.888, 2.203], [-7.69, -6.215, 2.826], [-6.152, -3.552, 2.826], [-4.614, -0.888, 2.826], [-9.227, -3.552, 2.826], [-7.69, -0.888, 2.826], [-6.152, 1.776, 2.826], [-1.538, -0.888, 2.826], [-3.076, 1.776, 2.826], [-7.699, -6.202, 4.717], [-6.152, -3.555, 4.724], [-4.614, -0.892, 4.716], [-9.234, -3.54, 4.716], [-7.682, -0.887, 4.711], [-6.141, 1.774, 4.719], [-1.535, -0.878, 4.717], [-3.08, 1.78, 4.721], [-9.227, -1.752, 5.34], [-4.599, -4.443, 5.35], [-3.07, -1.768, 5.334], [-7.705, -4.427, 5.365], [-6.153, -1.783, 5.361], [-4.607, 0.875, 5.374], [-3.074, 3.56, 5.36], [-1.544, 0.902, 5.359], [-9.232, -1.728, 7.213], [-3.057, -1.772, 7.206], [-4.595, -4.434, 7.23], [-6.157, -1.807, 7.251], [-7.737, -4.41, 7.255], [-1.547, 0.911, 7.247], [-3.069, 3.555, 7.251], [-4.587, 0.858, 7.274], [-7.683, -7.955, 7.808], [-4.59, -2.666, 7.829], [-4.603, 2.655, 7.821], [-6.165, -5.259, 7.842], [-7.735, -2.634, 7.892], [-6.149, -0.04, 7.9], [-3.031, -0.019, 7.919], [-1.558, 2.668, 7.939], [-10.599, -2.507, 9.636], [-6.222, -4.95, 9.676], [-4.914, 2.561, 9.655], [-4.19, -2.679, 9.68], [-6.14, -0.359, 9.761], [-8.04, -2.64, 9.791], [-2.846, -0.076, 9.844], [-1.647, 2.63, 9.873], [-4.499, -0.93, 11.163], [-3.492, 1.773, 11.158], [-7.739, -4.393, 11.209], [-1.165, 0.848, 11.23], [-6.341, -6.558, 11.154], [-5.338, -3.614, 11.276], [-2.537, 4.147, 11.335], [-6.011, 1.101, 11.416], [-6.958, -1.675, 11.466], [-2.037, -1.598, 11.54], [-7.724, 0.012, 12.188], [-2.85, 0.106, 12.22], [-3.775, -2.593, 12.253], [-8.665, -2.843, 12.248], [-4.47, 0.587, 12.729], [-6.3, -4.905, 12.69], [-10.316, -2.24, 12.726], [-3.566, 3.179, 12.77], [-5.402, -2.148, 12.782], [-7.167, -3.199, 13.514], [-8.014, -5.806, 13.486], [-6.235, -0.421, 13.555], [-1.319, -0.382, 13.559], [-5.353, 2.254, 13.591], [-3.77, -1.129, 13.743], [-8.653, -1.239, 13.696], [-2.865, 1.542, 13.721], [-4.717, -3.867, 13.765], [-9.647, -3.888, 13.783], [-5.56, -2.138, 14.548], [-4.628, 0.564, 14.547], [-6.473, -4.861, 14.534], [-3.713, 3.214, 14.569], [-7.377, -7.451, 14.54], [-7.163, -1.666, 15.09], [-6.255, 1.024, 15.111], [-8.095, -4.348, 15.081], [-2.252, -1.605, 15.107], [-1.315, 1.07, 15.079], [-4.029, -2.583, 15.884], [-3.101, 0.103, 15.888], [-8.028, 0.048, 15.871], [-2.18, 2.75, 15.875], [-8.929, -2.594, 15.877], [-7.402, -6.003, 16.131], [-6.48, -3.354, 16.101], [-0.63, -0.636, 16.111], [-5.554, -0.661, 16.105], [-4.642, 2.024, 16.12], [-7.327, -1.625, 16.896], [-6.416, 1.048, 16.897], [-8.254, -4.278, 16.901], [-2.414, -1.587, 16.901], [-1.488, 1.074, 16.902], [-8.944, -1.13, 17.443], [-4.951, -3.791, 17.434], [-9.866, -3.778, 17.446], [-4.029, -1.102, 17.434], [-3.101, 1.568, 17.441], [-5.803, -2.074, 18.237], [-4.882, 0.605, 18.246], [-6.725, -4.738, 18.247], [-3.955, 3.278, 18.238], [-7.651, -7.389, 18.256], [-1.499, 2.531, 18.503], [-8.266, -2.811, 18.479], [-2.421, -0.122, 18.473], [-7.347, -0.147, 18.469], [-3.343, -2.791, 18.456], [-9.111, -1.094, 19.262], [-5.114, -3.757, 19.246], [-10.033, -3.744, 19.265], [-4.194, -1.084, 19.247], [-3.265, 1.593, 19.257], [-7.661, -5.916, 19.826], [-6.739, -3.263, 19.812], [-0.896, -0.574, 19.81], [-5.816, -0.593, 19.796], [-4.889, 2.091, 19.795]]}}, {"contact_face": "(001)", "contact_strains_percent": [0.5, -1.7], "area_angstrom2": 73.7, "formula": "C81B58Ni63Si90", "electron_barrier_eV": 1.24, "hole_barrier_eV": 1.9, "interface_energy_J_per_m2": 1.75, "rough_electron_barrier_at_the_opposite_face_eV": 1.77, "k_mesh": [4, 4, 1], "largest_force_eV_per_angstrom": 0.109, "relaxation_settled": true, "thickest_mixed_layer_angstrom": 0.0, "contact_atoms": 121, "contact_atoms_over_3.6_angstrom_from_the_semiconductors": 83, "structure_from_the_learned_potential": {"lattice_angstrom": [[6.152, 5.327, 0.0], [-4.614, 7.991, 0.0], [-2.35, -2.994, 38.035]], "species": ["B", "B", "Ni", "Ni", "B", "Ni", "Ni", "Ni", "Ni", "Ni", "B", "B", "B", "B", "Ni", "Ni", "Ni", "Ni", "B", "B", "B", "Ni", "Ni", "B", "Ni", "B", "B", "B", "Ni", "Ni", "Ni", "Ni", "Ni", "Ni", "Ni", "B", "B", "B", "B", "B", "B", "Ni", "Si", "Si", "Si", "Si", "Si", "Si", "Si", "Si", "Si", "C", "C", "C", "C", "C", "C", "C", "C", "C", "Si", "Si", "Si", "Si", "Si", "Si", "Si", "Si", "Si", "C", "C", "C", "C", "C", "C", "C", "C", "C", "Si", "Si", "Si", "Si", "Si", "Si", "Si", "Si", "Si", "C", "C", "C", "C", "C", "C", "C", "C", "C", "Si", "Si", "Si", "Si", "Si", "Si", "Si", "Si", "Si", "C", "C", "C", "C", "C", "C", "C", "C", "C", "Si", "Si", "Si", "Si", "Si", "Si", "Si", "Si", "Si", "C", "C", "C", "C", "C", "C", "C", "C", "C", "Si", "Si", "Si", "Si", "Si", "Si", "Si", "Si", "Si", "C", "C", "C", "C", "C", "C", "C", "C", "C", "Si", "Si", "Si", "Si", "Si", "Si", "Si", "Si", "Si", "C", "C", "C", "C", "C", "C", "C", "C", "C", "Si", "Si", "Si", "Si", "Si", "Si", "Si", "Si", "Si", "C", "C", "C", "C", "C", "C", "C", "C", "C", "Si", "Si", "Si", "Si", "Si", "Si", "Si", "Si", "Si", "C", "C", "C", "C", "C", "C", "C", "C", "C", "Si", "Si", "Si", "Si", "Si", "Si", "Si", "Si", "Si", "B", "B", "B", "Ni", "Ni", "Ni", "Ni", "Ni", "Ni", "B", "B", "B", "B", "B", "Ni", "B", "B", "Ni", "Ni", "Ni", "Ni", "Ni", "Ni", "B", "B", "B", "B", "Ni", "Ni", "Ni", "Ni", "Ni", "B", "Ni", "B", "B", "Ni", "Ni", "Ni", "Ni", "Ni", "Ni", "Ni", "Ni", "B", "B", "B", "B", "B", "B", "B", "B", "B", "B", "B", "B", "B", "B", "Ni", "Ni", "Ni", "Ni", "Ni", "Ni", "Ni", "Ni", "Ni", "Ni", "Ni", "Ni", "Ni", "Ni", "B", "B", "B", "B", "B", "B", "B"], "cartesian_positions_angstrom": [[4.317, 4.852, -15.576], [-0.72, 2.229, -15.569], [0.177, 0.287, -15.567], [3.488, 8.326, -15.555], [-1.379, 10.186, -15.565], [-1.547, 5.626, -15.548], [0.627, 10.929, -15.552], [1.273, 2.985, -15.552], [2.366, 5.631, -15.542], [-0.456, 8.269, -15.539], [-2.475, 7.509, -15.543], [1.492, 7.547, -15.535], [2.596, 10.201, -15.536], [0.395, 4.88, -15.519], [-2.469, 9.028, -14.19], [4.348, 6.413, -14.172], [3.261, 3.711, -14.14], [-3.529, 6.411, -14.116], [0.677, 12.483, -14.091], [0.159, 1.822, -14.07], [-0.437, 9.773, -14.05], [-0.675, 3.752, -14.041], [0.426, 6.41, -14.014], [2.394, 7.207, -14.016], [1.526, 9.074, -14.011], [-1.575, 7.15, -13.996], [-2.622, 4.53, -13.98], [1.307, 4.504, -13.954], [0.626, 10.957, -12.743], [1.191, 2.825, -12.723], [2.447, 5.722, -12.709], [3.48, 8.292, -12.696], [0.02, 0.346, -12.686], [-0.576, 8.229, -12.675], [-1.556, 5.683, -12.685], [-1.525, 9.956, -12.609], [4.362, 4.933, -12.592], [2.623, 10.355, -12.512], [-0.796, 2.206, -12.49], [1.462, 7.606, -12.476], [0.408, 4.932, -12.46], [3.179, 3.657, -11.693], [3.032, 10.628, -10.489], [-1.49, 8.017, -10.483], [0.024, 5.28, -10.459], [1.524, 7.952, -10.457], [-1.514, 2.639, -10.448], [6.133, 5.347, -10.424], [1.502, 2.661, -10.374], [0.048, 10.665, -10.311], [3.063, 5.401, -10.295], [-1.54, 6.205, -9.876], [3.068, 8.857, -9.818], [-3.049, 8.871, -9.807], [0.025, 8.886, -9.765], [1.564, 11.569, -9.75], [-0.018, 3.544, -9.741], [1.5, 6.218, -9.729], [4.617, 6.231, -9.724], [3.065, 3.564, -9.684], [-1.541, 6.215, -7.93], [3.073, 8.875, -7.907], [-3.063, 8.878, -7.894], [0.005, 8.88, -7.872], [-0.006, 3.553, -7.864], [1.549, 11.552, -7.867], [1.522, 6.22, -7.853], [4.617, 6.224, -7.848], [3.076, 3.56, -7.83], [-1.547, 4.446, -7.272], [-3.062, 7.108, -7.266], [1.544, 9.77, -7.258], [-0.016, 7.105, -7.257], [-1.534, 9.767, -7.249], [0.012, 1.774, -7.248], [3.069, 7.109, -7.246], [4.62, 4.444, -7.234], [1.53, 4.443, -7.232], [4.618, 4.443, -5.344], [0.006, 1.777, -5.353], [1.534, 4.442, -5.344], [1.541, 9.768, -5.359], [-3.069, 7.105, -5.363], [-1.538, 9.766, -5.352], [3.074, 7.109, -5.353], [-1.543, 4.444, -5.368], [-0.008, 7.104, -5.358], [1.543, 11.544, -4.724], [-3.074, 8.878, -4.721], [3.076, 3.552, -4.719], [3.076, 8.882, -4.722], [-1.539, 6.214, -4.723], [0.001, 8.88, -4.724], [4.614, 6.22, -4.72], [-0.005, 3.554, -4.723], [1.535, 6.22, -4.721], [1.538, 11.543, -2.832], [-3.076, 8.879, -2.832], [3.076, 3.552, -2.832], [3.076, 8.879, -2.832], [-1.538, 6.215, -2.832], [0.0, 8.879, -2.832], [4.614, 6.215, -2.832], [0.0, 3.552, -2.832], [1.538, 6.215, -2.832], [-3.076, 5.327, -2.209], [-1.538, 7.991, -2.209], [0.0, 10.655, -2.209], [-1.538, 2.664, -2.209], [0.0, 5.327, -2.209], [1.538, 7.991, -2.209], [0.0, 0.0, -2.209], [1.538, 2.664, -2.209], [3.076, 5.327, -2.209], [-3.076, 5.327, -0.315], [-1.538, 7.991, -0.315], [0.0, 10.655, -0.315], [-1.538, 2.664, -0.315], [0.0, 5.327, -0.315], [1.538, 7.991, -0.315], [0.0, 0.0, -0.315], [1.538, 2.664, -0.315], [3.076, 5.327, -0.315], [1.538, 11.543, 0.315], [-3.076, 8.879, 0.315], [3.076, 3.552, 0.315], [3.076, 8.879, 0.315], [-1.538, 6.215, 0.315], [0.0, 8.879, 0.315], [4.614, 6.215, 0.315], [0.0, 3.552, 0.315], [1.538, 6.215, 0.315], [1.538, 11.543, 2.203], [-3.076, 8.879, 2.203], [3.076, 3.552, 2.203], [3.076, 8.879, 2.203], [-1.538, 6.215, 2.203], [0.0, 8.879, 2.203], [4.614, 6.215, 2.203], [0.0, 3.552, 2.203], [1.538, 6.215, 2.203], [4.614, 4.44, 2.826], [0.0, 1.776, 2.826], [1.538, 4.44, 2.826], [1.538, 9.767, 2.826], [-3.076, 7.103, 2.826], [-1.538, 9.767, 2.826], [3.076, 7.103, 2.826], [-1.538, 4.44, 2.826], [0.0, 7.103, 2.826], [4.615, 4.433, 4.717], [0.005, 1.773, 4.718], [1.542, 4.441, 4.715], [1.53, 9.767, 4.723], [-3.078, 7.1, 4.727], [-1.54, 9.762, 4.723], [3.078, 7.106, 4.716], [-1.537, 4.443, 4.72], [-0.003, 7.105, 4.724], [1.534, 11.539, 5.368], [-3.074, 8.872, 5.368], [3.077, 3.546, 5.35], [3.07, 8.887, 5.346], [-1.54, 6.218, 5.365], [-0.008, 8.878, 5.37], [4.618, 6.208, 5.337], [0.006, 3.553, 5.342], [1.539, 6.22, 5.345], [4.619, 6.202, 7.211], [0.01, 3.552, 7.218], [3.066, 8.894, 7.224], [1.538, 6.222, 7.225], [3.077, 3.54, 7.233], [-1.536, 6.22, 7.257], [1.531, 11.539, 7.262], [-3.07, 8.863, 7.261], [-0.01, 8.878, 7.264], [4.608, 7.988, 7.785], [3.076, 5.32, 7.826], [0.007, 5.33, 7.86], [1.543, 2.651, 7.863], [1.536, 7.999, 7.868], [-4.614, 7.983, 7.893], [-3.075, 5.341, 7.898], [-0.009, 10.65, 7.913], [-1.535, 7.982, 7.938], [4.605, 7.985, 9.63], [3.076, 5.327, 9.695], [0.026, 5.323, 9.748], [1.535, 2.649, 9.751], [1.544, 8.005, 9.755], [1.526, 13.308, 9.796], [-3.07, 5.347, 9.801], [-0.03, 10.651, 9.822], [-1.525, 7.967, 9.865], [-0.02, 3.52, 10.275], [4.597, 6.232, 10.312], [3.1, 8.886, 10.326], [1.568, 6.232, 10.349], [3.03, 3.58, 10.414], [-3.088, 8.872, 10.448], [1.506, 11.532, 10.469], [0.02, 8.866, 10.476], [-1.492, 6.175, 10.479], [-0.371, 3.367, 12.093], [3.419, 8.894, 12.165], [4.404, 6.532, 12.175], [1.963, 6.21, 12.191], [2.811, 3.871, 12.319], [-3.169, 8.961, 12.333], [1.321, 11.387, 12.37], [-1.268, 5.855, 12.384], [0.127, 8.895, 12.397], [1.23, 2.803, 13.163], [0.283, 6.937, 13.408], [-3.609, 7.294, 13.479], [0.64, 4.857, 13.496], [2.009, 8.063, 13.609], [-1.591, 7.932, 13.616], [3.091, 10.586, 13.614], [-0.461, 10.71, 13.653], [5.147, 5.194, 13.738], [0.095, 2.85, 14.476], [5.111, 6.911, 14.894], [1.113, 6.676, 14.964], [-2.8, 6.851, 15.021], [-1.596, 9.487, 15.046], [2.078, 3.303, 15.044], [4.03, 4.176, 15.055], [2.257, 9.471, 15.09], [-3.632, 8.813, 15.092], [3.134, 6.069, 15.103], [-0.888, 6.022, 15.123], [-1.911, 3.431, 15.13], [0.261, 8.726, 15.177], [1.392, 11.389, 15.212], [4.168, 7.209, 16.47], [-0.875, 4.535, 16.473], [3.056, 4.548, 16.491], [0.224, 7.145, 16.504], [2.214, 7.935, 16.52], [1.117, 5.264, 16.508], [5.103, 5.336, 16.524], [-1.718, 7.956, 16.544], [-2.812, 5.299, 16.546], [2.01, 1.877, 16.538], [-0.613, 10.641, 16.558], [-3.708, 7.24, 16.543], [1.318, 9.853, 16.555], [0.05, 2.656, 16.564], [-0.846, 6.063, 18.018], [0.251, 8.716, 18.022], [1.357, 11.41, 18.019], [2.022, 3.421, 18.009], [-3.698, 8.738, 18.03], [3.112, 6.073, 18.002], [-1.948, 3.404, 18.004], [-2.792, 6.833, 18.031], [-1.691, 9.493, 18.027], [4.021, 4.187, 18.004], [0.065, 4.17, 17.982], [5.108, 6.833, 17.995], [1.155, 6.806, 18.006], [2.258, 9.481, 18.024], [-3.725, 7.196, 19.512], [1.992, 1.881, 19.506], [3.093, 4.547, 19.5], [-0.861, 4.538, 19.496], [4.192, 7.209, 19.5], [0.234, 7.194, 19.505], [1.33, 9.861, 19.509], [5.094, 5.303, 19.504], [0.041, 2.642, 19.489], [1.141, 5.296, 19.502], [-2.814, 5.288, 19.509], [2.239, 7.952, 19.504], [-1.714, 7.952, 19.513], [-0.614, 10.627, 19.505], [-0.843, 6.067, 21.002], [0.251, 8.722, 20.999], [1.349, 11.392, 21.002], [2.005, 3.413, 20.996], [-3.708, 8.734, 20.984], [3.116, 6.083, 20.994], [-1.938, 3.407, 21.004], [-2.795, 6.814, 20.994], [-1.699, 9.488, 20.987], [4.015, 4.175, 20.989], [0.059, 4.167, 21.0], [5.113, 6.839, 21.001], [1.162, 6.828, 20.996], [2.26, 9.482, 21.0]]}, "structure_relaxed_in_r2scan": {"lattice_angstrom": [[6.152, 5.327, 0.0], [-4.614, 7.991, 0.0], [-2.337, -2.999, 38.033]], "species": ["B", "B", "Ni", "Ni", "B", "Ni", "Ni", "Ni", "Ni", "Ni", "B", "B", "B", "B", "Ni", "Ni", "Ni", "Ni", "B", "B", "B", "Ni", "Ni", "B", "Ni", "B", "B", "B", "Ni", "Ni", "Ni", "Ni", "Ni", "Ni", "Ni", "B", "B", "B", "B", "B", "B", "Ni", "Si", "Si", "Si", "Si", "Si", "Si", "Si", "Si", "Si", "C", "C", "C", "C", "C", "C", "C", "C", "C", "Si", "Si", "Si", "Si", "Si", "Si", "Si", "Si", "Si", "C", "C", "C", "C", "C", "C", "C", "C", "C", "Si", "Si", "Si", "Si", "Si", "Si", "Si", "Si", "Si", "C", "C", "C", "C", "C", "C", "C", "C", "C", "Si", "Si", "Si", "Si", "Si", "Si", "Si", "Si", "Si", "C", "C", "C", "C", "C", "C", "C", "C", "C", "Si", "Si", "Si", "Si", "Si", "Si", "Si", "Si", "Si", "C", "C", "C", "C", "C", "C", "C", "C", "C", "Si", "Si", "Si", "Si", "Si", "Si", "Si", "Si", "Si", "C", "C", "C", "C", "C", "C", "C", "C", "C", "Si", "Si", "Si", "Si", "Si", "Si", "Si", "Si", "Si", "C", "C", "C", "C", "C", "C", "C", "C", "C", "Si", "Si", "Si", "Si", "Si", "Si", "Si", "Si", "Si", "C", "C", "C", "C", "C", "C", "C", "C", "C", "Si", "Si", "Si", "Si", "Si", "Si", "Si", "Si", "Si", "C", "C", "C", "C", "C", "C", "C", "C", "C", "Si", "Si", "Si", "Si", "Si", "Si", "Si", "Si", "Si", "B", "B", "B", "Ni", "Ni", "Ni", "Ni", "Ni", "Ni", "B", "B", "B", "B", "B", "Ni", "B", "B", "Ni", "Ni", "Ni", "Ni", "Ni", "Ni", "B", "B", "B", "B", "Ni", "Ni", "Ni", "Ni", "Ni", "B", "Ni", "B", "B", "Ni", "Ni", "Ni", "Ni", "Ni", "Ni", "Ni", "Ni", "B", "B", "B", "B", "B", "B", "B", "B", "B", "B", "B", "B", "B", "B", "Ni", "Ni", "Ni", "Ni", "Ni", "Ni", "Ni", "Ni", "Ni", "Ni", "Ni", "Ni", "Ni", "Ni", "B", "B", "B", "B", "B", "B", "B"], "cartesian_positions_angstrom": [[4.309, 4.849, -15.574], [-0.72, 2.229, -15.565], [0.173, 0.284, -15.559], [3.492, 8.326, -15.537], [-1.388, 10.189, -15.552], [-1.542, 5.64, -15.532], [0.624, 10.924, -15.549], [1.271, 2.989, -15.542], [2.361, 5.629, -15.524], [-0.458, 8.278, -15.521], [-2.484, 7.519, -15.55], [1.488, 7.549, -15.542], [2.596, 10.206, -15.529], [0.384, 4.883, -15.525], [-2.473, 9.039, -14.178], [4.347, 6.395, -14.171], [3.259, 3.706, -14.114], [-3.558, 6.414, -14.113], [0.67, 12.493, -14.093], [0.141, 1.836, -14.063], [-0.435, 9.785, -14.032], [-0.671, 3.768, -14.048], [0.444, 6.417, -14.026], [2.387, 7.208, -14.018], [1.505, 9.075, -14.022], [-1.595, 7.168, -14.004], [-2.63, 4.548, -13.967], [1.296, 4.509, -13.944], [0.653, 10.974, -12.732], [1.182, 2.838, -12.721], [2.452, 5.722, -12.706], [3.502, 8.269, -12.739], [0.014, 0.347, -12.679], [-0.578, 8.217, -12.677], [-1.534, 5.728, -12.695], [-1.558, 9.943, -12.588], [4.367, 4.92, -12.567], [2.652, 10.339, -12.497], [-0.804, 2.196, -12.483], [1.473, 7.612, -12.477], [0.412, 4.948, -12.467], [3.19, 3.634, -11.661], [3.022, 10.625, -10.486], [-1.486, 8.009, -10.491], [0.028, 5.272, -10.461], [1.52, 7.951, -10.459], [-1.512, 2.632, -10.454], [6.131, 5.342, -10.432], [1.505, 2.658, -10.369], [0.055, 10.656, -10.303], [3.064, 5.396, -10.292], [-1.54, 6.199, -9.868], [3.068, 8.854, -9.81], [-3.05, 8.866, -9.812], [0.026, 8.882, -9.754], [1.564, 11.571, -9.738], [-0.017, 3.54, -9.74], [1.5, 6.216, -9.725], [4.617, 6.227, -9.719], [3.068, 3.562, -9.682], [-1.541, 6.21, -7.93], [3.073, 8.871, -7.907], [-3.061, 8.874, -7.899], [0.008, 8.882, -7.87], [-0.006, 3.547, -7.869], [1.549, 11.556, -7.864], [1.524, 6.217, -7.855], [4.614, 6.221, -7.852], [3.076, 3.558, -7.831], [-1.546, 4.441, -7.265], [-3.061, 7.106, -7.257], [1.546, 9.771, -7.25], [-0.016, 7.103, -7.253], [-1.534, 9.766, -7.244], [0.012, 1.77, -7.246], [3.07, 7.106, -7.239], [4.619, 4.444, -7.228], [1.531, 4.44, -7.231], [4.616, 4.441, -5.345], [0.006, 1.774, -5.355], [1.534, 4.44, -5.346], [1.542, 9.767, -5.358], [-3.068, 7.104, -5.36], [-1.537, 9.765, -5.352], [3.074, 7.108, -5.352], [-1.542, 4.442, -5.364], [-0.007, 7.102, -5.357], [1.542, 11.544, -4.72], [-3.073, 8.878, -4.717], [3.076, 3.551, -4.716], [3.077, 8.881, -4.717], [-1.538, 6.213, -4.718], [0.002, 8.88, -4.72], [4.615, 6.218, -4.717], [-0.004, 3.551, -4.72], [1.535, 6.217, -4.718], [1.538, 11.543, -2.832], [-3.076, 8.879, -2.832], [3.076, 3.552, -2.832], [3.076, 8.879, -2.832], [-1.538, 6.215, -2.832], [0.0, 8.879, -2.832], [4.614, 6.215, -2.832], [0.0, 3.552, -2.832], [1.538, 6.215, -2.832], [-3.076, 5.327, -2.209], [-1.538, 7.991, -2.209], [0.0, 10.655, -2.209], [-1.538, 2.664, -2.209], [0.0, 5.327, -2.209], [1.538, 7.991, -2.209], [0.0, 0.0, -2.209], [1.538, 2.664, -2.209], [3.076, 5.327, -2.209], [-3.076, 5.327, -0.315], [-1.538, 7.991, -0.315], [0.0, 10.655, -0.315], [-1.538, 2.664, -0.315], [0.0, 5.327, -0.315], [1.538, 7.991, -0.315], [0.0, 0.0, -0.315], [1.538, 2.664, -0.315], [3.076, 5.327, -0.315], [1.538, 11.543, 0.315], [-3.076, 8.879, 0.315], [3.076, 3.552, 0.315], [3.076, 8.879, 0.315], [-1.538, 6.215, 0.315], [0.0, 8.879, 0.315], [4.614, 6.215, 0.315], [0.0, 3.552, 0.315], [1.538, 6.215, 0.315], [1.538, 11.543, 2.203], [-3.076, 8.879, 2.203], [3.076, 3.552, 2.203], [3.076, 8.879, 2.203], [-1.538, 6.215, 2.203], [0.0, 8.879, 2.203], [4.614, 6.215, 2.203], [0.0, 3.552, 2.203], [1.538, 6.215, 2.203], [4.614, 4.44, 2.826], [0.0, 1.776, 2.826], [1.538, 4.44, 2.826], [1.538, 9.767, 2.826], [-3.076, 7.103, 2.826], [-1.538, 9.767, 2.826], [3.076, 7.103, 2.826], [-1.538, 4.44, 2.826], [0.0, 7.103, 2.826], [4.613, 4.434, 4.717], [0.005, 1.773, 4.718], [1.542, 4.441, 4.715], [1.53, 9.768, 4.722], [-3.079, 7.1, 4.726], [-1.54, 9.761, 4.722], [3.078, 7.106, 4.717], [-1.537, 4.443, 4.72], [-0.003, 7.106, 4.722], [1.533, 11.54, 5.368], [-3.075, 8.872, 5.367], [3.076, 3.545, 5.35], [3.071, 8.888, 5.345], [-1.54, 6.219, 5.363], [-0.007, 8.88, 5.368], [4.619, 6.209, 5.338], [0.007, 3.553, 5.34], [1.538, 6.22, 5.343], [4.617, 6.204, 7.215], [0.008, 3.552, 7.219], [3.063, 8.896, 7.226], [1.535, 6.223, 7.224], [3.074, 3.54, 7.235], [-1.538, 6.224, 7.256], [1.53, 11.544, 7.264], [-3.072, 8.866, 7.264], [-0.012, 8.881, 7.265], [4.605, 7.991, 7.781], [3.073, 5.322, 7.821], [0.004, 5.33, 7.853], [1.539, 2.652, 7.865], [1.534, 8.001, 7.859], [-4.617, 7.988, 7.896], [-3.077, 5.345, 7.89], [-0.011, 10.655, 7.908], [-1.537, 7.985, 7.931], [4.602, 7.99, 9.628], [3.073, 5.329, 9.694], [0.017, 5.323, 9.743], [1.529, 2.65, 9.761], [1.536, 8.006, 9.752], [1.518, 13.318, 9.81], [-3.073, 5.349, 9.797], [-0.036, 10.655, 9.825], [-1.524, 7.969, 9.866], [-0.026, 3.522, 10.279], [4.586, 6.245, 10.315], [3.093, 8.888, 10.311], [1.561, 6.232, 10.334], [3.023, 3.582, 10.414], [-3.09, 8.871, 10.454], [1.506, 11.539, 10.468], [0.018, 8.87, 10.467], [-1.493, 6.178, 10.472], [-0.394, 3.409, 12.103], [3.418, 8.922, 12.144], [4.363, 6.51, 12.19], [1.979, 6.195, 12.168], [2.785, 3.874, 12.322], [-3.116, 8.947, 12.346], [1.342, 11.383, 12.364], [-1.261, 5.821, 12.373], [0.115, 8.903, 12.388], [1.223, 2.78, 13.166], [0.31, 6.96, 13.43], [-3.575, 7.278, 13.521], [0.681, 4.877, 13.447], [2.033, 8.062, 13.585], [-1.569, 7.891, 13.595], [3.093, 10.585, 13.602], [-0.431, 10.742, 13.617], [5.2, 5.191, 13.723], [0.094, 2.828, 14.467], [5.11, 6.903, 14.904], [1.127, 6.674, 14.976], [-2.786, 6.843, 15.05], [-1.594, 9.479, 15.05], [2.084, 3.321, 15.026], [4.031, 4.182, 15.046], [2.243, 9.471, 15.091], [-3.639, 8.826, 15.077], [3.115, 6.053, 15.134], [-0.87, 6.016, 15.109], [-1.915, 3.431, 15.093], [0.268, 8.708, 15.138], [1.405, 11.387, 15.192], [4.176, 7.203, 16.467], [-0.872, 4.53, 16.471], [3.07, 4.529, 16.5], [0.242, 7.145, 16.506], [2.227, 7.944, 16.522], [1.114, 5.243, 16.505], [5.109, 5.324, 16.523], [-1.697, 7.964, 16.541], [-2.809, 5.287, 16.537], [2.015, 1.892, 16.535], [-0.591, 10.618, 16.528], [-3.695, 7.246, 16.538], [1.329, 9.844, 16.56], [0.043, 2.658, 16.565], [-0.86, 6.06, 18.014], [0.243, 8.717, 18.035], [1.348, 11.417, 18.03], [2.004, 3.426, 18.022], [-3.712, 8.745, 18.032], [3.088, 6.074, 18.014], [-1.956, 3.407, 17.984], [-2.797, 6.838, 18.031], [-1.7, 9.499, 18.019], [4.014, 4.18, 17.998], [0.059, 4.166, 17.996], [5.101, 6.832, 17.999], [1.147, 6.804, 18.009], [2.247, 9.486, 18.03], [-3.717, 7.195, 19.517], [1.994, 1.878, 19.501], [3.101, 4.542, 19.496], [-0.859, 4.538, 19.496], [4.193, 7.203, 19.498], [0.237, 7.195, 19.51], [1.339, 9.863, 19.519], [5.102, 5.302, 19.514], [0.046, 2.64, 19.507], [1.146, 5.298, 19.51], [-2.8, 5.285, 19.498], [2.253, 7.951, 19.511], [-1.708, 7.948, 19.512], [-0.61, 10.622, 19.507], [-0.852, 6.07, 20.993], [0.233, 8.722, 20.997], [1.335, 11.401, 21.004], [2.0, 3.421, 20.989], [-3.718, 8.739, 20.985], [3.103, 6.083, 20.986], [-1.94, 3.419, 20.999], [-2.799, 6.816, 20.995], [-1.71, 9.488, 20.988], [4.013, 4.177, 20.99], [0.062, 4.174, 20.998], [5.101, 6.84, 21.001], [1.163, 6.833, 21.004], [2.257, 9.48, 20.999]]}}, {"contact_face": "(130)", "contact_strains_percent": [3.8, -6.6], "area_angstrom2": 32.8, "formula": "C32B24Ni28Si34", "electron_barrier_eV": 1.77, "hole_barrier_eV": 1.36, "interface_energy_J_per_m2": 1.26, "rough_electron_barrier_at_the_opposite_face_eV": 1.99, "k_mesh": [6, 6, 1], "largest_force_eV_per_angstrom": 0.072, "relaxation_settled": true, "thickest_mixed_layer_angstrom": 0.3, "contact_atoms": 52, "contact_atoms_over_3.6_angstrom_from_the_semiconductors": 35, "structure_from_the_learned_potential": {"lattice_angstrom": [[6.152, 0.0, 0.0], [3.076, 5.327, 0.0], [3.069, 0.753, 34.567]], "species": ["B", "B", "Ni", "Ni", "Ni", "Ni", "B", "B", "B", "Ni", "Ni", "Ni", "Ni", "B", "Si", "Si", "Si", "Si", "C", "C", "C", "C", "Si", "Si", "Si", "Si", "C", "C", "C", "C", "Si", "Si", "Si", "Si", "C", "C", "C", "C", "Si", "Si", "Si", "Si", "C", "C", "C", "C", "Si", "Si", "Si", "Si", "C", "C", "C", "C", "Si", "Si", "Si", "Si", "C", "C", "C", "C", "Si", "Si", "Si", "Si", "C", "C", "C", "C", "Si", "Si", "Si", "Si", "C", "C", "C", "C", "B", "B", "Si", "Si", "Ni", "Ni", "Ni", "Ni", "B", "B", "Ni", "Ni", "Ni", "Ni", "B", "B", "B", "B", "Ni", "Ni", "Ni", "Ni", "B", "B", "B", "B", "Ni", "Ni", "Ni", "Ni", "B", "B", "B", "B", "Ni", "Ni", "Ni", "Ni", "B", "B"], "cartesian_positions_angstrom": [[4.596, 2.7, -14.882], [1.566, 2.7, -14.881], [7.746, 4.703, -14.64], [4.567, 4.703, -14.639], [6.157, 1.479, -14.492], [3.081, 1.307, -14.346], [3.082, 3.334, -14.038], [4.586, 0.655, -12.922], [1.578, 0.655, -12.921], [4.644, 2.673, -12.796], [1.519, 2.674, -12.796], [6.157, 4.816, -12.602], [3.08, 4.765, -12.587], [6.157, 1.428, -12.439], [4.63, 2.673, -10.459], [7.675, 2.673, -10.458], [6.152, 5.32, -10.398], [6.152, 0.016, -10.354], [3.076, 3.544, -9.778], [1.548, 0.901, -9.76], [4.605, 0.901, -9.76], [6.152, 3.545, -9.752], [3.076, 3.55, -7.881], [6.153, 3.551, -7.873], [1.542, 0.895, -7.873], [4.611, 0.894, -7.874], [7.691, 4.442, -7.25], [4.613, 4.441, -7.252], [6.152, 1.776, -7.246], [3.076, 1.779, -7.242], [3.075, 1.778, -5.353], [4.614, 4.442, -5.359], [6.152, 1.777, -5.355], [7.69, 4.441, -5.357], [4.614, 0.89, -4.718], [6.151, 3.553, -4.72], [1.537, 0.889, -4.718], [3.076, 3.554, -4.718], [4.614, 0.888, -2.832], [6.152, 3.552, -2.832], [1.538, 0.888, -2.832], [3.076, 3.552, -2.832], [0.0, 0.0, -2.209], [7.69, 2.664, -2.209], [6.152, 5.327, -2.209], [4.614, 2.664, -2.209], [0.0, 0.0, -0.315], [7.69, 2.664, -0.315], [6.152, 5.327, -0.315], [4.614, 2.664, -0.315], [4.614, 0.888, 0.315], [6.152, 3.552, 0.315], [1.538, 0.888, 0.315], [3.076, 3.552, 0.315], [4.614, 0.888, 2.203], [6.152, 3.552, 2.203], [1.538, 0.888, 2.203], [3.076, 3.552, 2.203], [3.076, 1.776, 2.826], [4.614, 4.44, 2.826], [6.152, 1.776, 2.826], [7.69, 4.44, 2.826], [3.075, 1.773, 4.722], [4.613, 4.44, 4.72], [6.151, 1.773, 4.722], [7.689, 4.44, 4.72], [4.613, 0.887, 5.359], [6.151, 3.55, 5.349], [1.537, 0.887, 5.359], [3.075, 3.55, 5.349], [6.152, 3.548, 7.236], [3.076, 3.548, 7.236], [1.538, 0.885, 7.259], [4.614, 0.884, 7.259], [7.69, 2.666, 7.862], [4.614, 2.666, 7.862], [3.076, 5.317, 7.867], [6.152, 5.317, 7.868], [3.075, 5.255, 9.422], [6.151, 5.255, 9.422], [7.69, 2.8, 9.757], [4.614, 2.8, 9.757], [4.614, 4.854, 10.651], [7.69, 4.854, 10.651], [6.151, 1.462, 10.835], [3.076, 1.462, 10.835], [1.537, 0.896, 12.197], [4.613, 0.896, 12.197], [4.612, 2.916, 12.432], [7.689, 2.916, 12.432], [3.076, 4.908, 12.762], [6.152, 4.908, 12.76], [3.075, 1.629, 12.907], [6.15, 1.629, 12.906], [7.689, 4.211, 14.031], [4.612, 4.211, 14.031], [1.537, 0.913, 14.343], [4.615, 0.913, 14.343], [3.076, 2.869, 14.567], [6.152, 2.871, 14.565], [6.151, 4.885, 14.823], [3.076, 4.885, 14.83], [1.537, 2.188, 15.954], [4.612, 2.188, 15.954], [4.611, 4.207, 16.194], [7.692, 4.207, 16.194], [3.076, 0.828, 16.458], [6.151, 0.822, 16.468], [6.151, 2.848, 16.693], [3.075, 2.848, 16.704], [1.522, 0.136, 17.849], [4.627, 0.136, 17.85], [4.638, 2.163, 18.073], [1.511, 2.164, 18.073], [6.151, 4.124, 18.317], [3.076, 4.087, 18.355], [6.15, 0.763, 18.649], [3.075, 0.83, 18.578]]}, "structure_relaxed_in_r2scan": {"lattice_angstrom": [[6.152, 0.0, 0.0], [3.076, 5.327, 0.0], [3.074, 0.802, 34.568]], "species": ["B", "B", "Ni", "Ni", "Ni", "Ni", "B", "B", "B", "Ni", "Ni", "Ni", "Ni", "B", "Si", "Si", "Si", "Si", "C", "C", "C", "C", "Si", "Si", "Si", "Si", "C", "C", "C", "C", "Si", "Si", "Si", "Si", "C", "C", "C", "C", "Si", "Si", "Si", "Si", "C", "C", "C", "C", "Si", "Si", "Si", "Si", "C", "C", "C", "C", "Si", "Si", "Si", "Si", "C", "C", "C", "C", "Si", "Si", "Si", "Si", "C", "C", "C", "C", "Si", "Si", "Si", "Si", "C", "C", "C", "C", "B", "B", "Si", "Si", "Ni", "Ni", "Ni", "Ni", "B", "B", "Ni", "Ni", "Ni", "Ni", "B", "B", "B", "B", "Ni", "Ni", "Ni", "Ni", "B", "B", "B", "B", "Ni", "Ni", "Ni", "Ni", "B", "B", "B", "B", "Ni", "Ni", "Ni", "Ni", "B", "B"], "cartesian_positions_angstrom": [[4.584, 2.684, -14.873], [1.572, 2.681, -14.872], [7.726, 4.684, -14.635], [4.58, 4.687, -14.635], [6.154, 1.457, -14.479], [3.081, 1.318, -14.366], [3.08, 3.335, -14.024], [4.608, 0.666, -12.936], [1.549, 0.664, -12.933], [4.64, 2.66, -12.791], [1.518, 2.659, -12.791], [6.156, 4.859, -12.614], [3.077, 4.777, -12.609], [6.154, 1.432, -12.4], [4.632, 2.668, -10.442], [7.675, 2.669, -10.443], [6.153, 5.323, -10.401], [6.153, 0.005, -10.352], [3.078, 3.541, -9.78], [1.545, 0.898, -9.76], [4.609, 0.897, -9.76], [6.153, 3.549, -9.756], [3.077, 3.55, -7.873], [6.152, 3.553, -7.872], [1.542, 0.894, -7.872], [4.611, 0.894, -7.872], [7.692, 4.442, -7.251], [4.614, 4.443, -7.25], [6.153, 1.777, -7.247], [3.077, 1.779, -7.244], [3.076, 1.778, -5.35], [4.614, 4.442, -5.353], [6.152, 1.778, -5.353], [7.691, 4.442, -5.354], [4.614, 0.89, -4.721], [6.152, 3.554, -4.722], [1.538, 0.89, -4.721], [3.076, 3.554, -4.721], [4.614, 0.888, -2.832], [6.152, 3.552, -2.832], [1.538, 0.888, -2.832], [3.076, 3.552, -2.832], [0.0, 0.0, -2.209], [7.69, 2.664, -2.209], [6.152, 5.327, -2.209], [4.614, 2.664, -2.209], [0.0, 0.0, -0.315], [7.69, 2.664, -0.315], [6.152, 5.327, -0.315], [4.614, 2.664, -0.315], [4.614, 0.888, 0.315], [6.152, 3.552, 0.315], [1.538, 0.888, 0.315], [3.076, 3.552, 0.315], [4.614, 0.888, 2.203], [6.152, 3.552, 2.203], [1.538, 0.888, 2.203], [3.076, 3.552, 2.203], [3.076, 1.776, 2.826], [4.614, 4.44, 2.826], [6.152, 1.776, 2.826], [7.69, 4.44, 2.826], [3.076, 1.769, 4.721], [4.613, 4.438, 4.717], [6.151, 1.769, 4.721], [7.689, 4.438, 4.717], [4.614, 0.882, 5.36], [6.151, 3.548, 5.342], [1.538, 0.882, 5.36], [3.076, 3.548, 5.342], [6.151, 3.539, 7.222], [3.076, 3.539, 7.222], [1.537, 0.876, 7.256], [4.614, 0.875, 7.255], [7.688, 2.655, 7.85], [4.613, 2.654, 7.85], [3.076, 5.308, 7.875], [6.151, 5.308, 7.875], [3.076, 5.208, 9.421], [6.152, 5.216, 9.422], [7.692, 2.821, 9.726], [4.61, 2.816, 9.726], [4.615, 4.859, 10.645], [7.69, 4.862, 10.645], [6.153, 1.461, 10.855], [3.073, 1.463, 10.855], [1.537, 0.899, 12.202], [4.613, 0.897, 12.203], [4.614, 2.917, 12.444], [7.69, 2.918, 12.442], [3.078, 4.924, 12.766], [6.151, 4.923, 12.764], [3.077, 1.631, 12.911], [6.152, 1.63, 12.911], [7.691, 4.208, 14.044], [4.612, 4.206, 14.047], [1.536, 0.902, 14.36], [4.615, 0.906, 14.358], [3.075, 2.854, 14.565], [6.154, 2.854, 14.566], [6.152, 4.87, 14.828], [3.075, 4.871, 14.835], [1.54, 2.193, 15.956], [4.612, 2.193, 15.957], [4.608, 4.218, 16.215], [7.691, 4.216, 16.215], [3.078, 0.827, 16.44], [6.151, 0.825, 16.462], [6.15, 2.854, 16.699], [3.076, 2.854, 16.717], [1.524, 0.165, 17.855], [4.624, 0.164, 17.854], [4.634, 2.195, 18.082], [1.515, 2.196, 18.081], [6.148, 4.146, 18.322], [3.074, 4.11, 18.359], [6.151, 0.794, 18.644], [3.073, 0.859, 18.577]]}}], "notes_on_the_results": {"notes": ["the search could add or remove atoms at the chemical potentials given, as if from a reservoir, and the interface energy includes what that gained; had the two crystals been their only source, with pure elements left over, the same cells would give 1.97 J/m², or less if those elements reacted in turn"]}, "run_times": ["structure search with the learned potential PET-MAD, 8 runs (118 to 292 atoms): 713 to 1,926 s each on 16 vCPUs (AMD EPYC, Intel Xeon).", "r²SCAN relaxation in our DFT code, 3 runs (118 to 292 atoms): 122 to 223 s each on 16 vCPUs (AMD EPYC, Intel Xeon).", "r²SCAN single point in our DFT code (245 atoms): 1,935 s on 16 vCPUs (AMD EPYC).", "r²SCAN single point in our DFT code, 2 runs (118 to 292 atoms): 100 to 415 s each on 16 vCPUs (AMD EPYC, Intel Xeon)."]}